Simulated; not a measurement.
{"material": "bilayer CoSeO₃(H₂O)", "family": "bilayers of layered halides, oxides and other crystals", "design": {"layer": "CoSeO3(H2O)"}, "joint": "bilayer CoSeO₃(H₂O)", "method": "Two layers in vacuum, at 0 K, with their atoms and lattice relaxed in r²SCAN+rVV10 (PAW, 500 eV, and 700 eV for the lattice). They are also pressed up to 1.2 Å closer and relaxed again, and the lower minimum is kept. Stiffnesses are those between the layers' centres of mass, with each plane of atoms free to move as a whole, and that for shear is the mean of two directions. The parted layers keep the joint's lattice. Where a crystal has two unlike gaps that alternate, only one is calculated. What is given for one layer is the bottom one's, and the top one may differ. A gap under 0.05 eV is given as 0. None is given unless r²SCAN+rVV10's runs agree in each atom's moment and in the direct gap at the zone's centre, and HSE06 keeps the atoms' spins. The starting order of the spins was picked from collinear starts in one layer, in its own cell and three cells of twice the area, by single points in r²SCAN+rVV10. It needn't be the lowest, or the real crystal's. Another order replaces parallel spins, and a larger cell the layer's own, only if it is over 10 meV lower for each magnetic atom. No other spin state of the atoms, noncollinear order, order between the layers, stacking or charge-density wave is sought. The band gaps weren't checked against measurements.", "check_against_measurements": {"summary": "The gap was compared with those of 43 bulk crystals (Crystallography Open Database), 36 of them with halogens outermost. On the 40 that gave a value it was 0.02 Å too wide on average, and 0.11 Å off in a change between two of them, against 1.0 Å for predicting none. Only three had gaps under 2 Å, which came out about 0.16 Å too narrow, and without them the error is 0.09 Å against 0.46. All but one had at most 8 atoms in a layer's cell, as only half of the list does. The comparison leaves out hydroxides, which are unchecked, and five layers with pnictogens outermost that had been compared earlier, one of which was 1.1 Å wider than its bulk crystal. The stiffnesses were compared with 13 crystals' each, nearly all from a bulk crystal's elastic constants or vibrations, which needn't be a bilayer's. A change in the shear stiffness was off by a factor of 2.3, against 2.7 for predicting none, and one in the normal stiffness by a factor of 2.6, which is no better than predicting none. Without that same pnictogen the factors are 1.5 and 1.9. The work of separation is unchecked.", "properties": {"gap between the layers": {"bar": "met", "least_change_taken_as_resolved": "0.35 Å"}}, "failed": {"normal stiffness": "an error in a change of 0.96 in the logarithm, against a bar of 0.25 and 0.88 for predicting no change"}}, "caution": "Some of these results are doubtful; see the notes after them.", "start": "The layers began as they lie in a library's structure of the crystal, in space group 14, which a learned potential had relaxed, or had left as listed if it hardly moved it. Their gap began at 2.82 Å. Once relaxed, they were pressed 1.2 Å closer and relaxed again, which led to the same energy, within 0.002 J/m².", "spins": "The spins began parallel. In one layer as it began, parallel spins gave a lower energy than none, in r²SCAN+rVV10. The cell's moment is 12.00 μB.", "k_mesh": [12, 10], "values": {"normal_stiffness_GPa_per_nm": 60.9, "breathing_mode_per_cm": 37.2, "breathing_mode_share_of_rigid_motion": 0.91, "shear_stiffness_GPa_per_nm": 31.8, "shear_modes_per_cm": [22.5, 28.9], "gap_between_outermost_nuclei_angstrom": 2.536, "nearest_atoms": "H–Se", "nearest_distance_angstrom": 3.04, "work_of_separation_J_per_m2": 0.263, "rigid_pull_angstrom_and_J_per_m2": [[-0.36, 0.066], [-0.18, 0.0133], [0.0, 0.0], [0.18, 0.0088], [0.36, 0.029], [0.54, 0.054], [0.72, 0.0799], [0.9, 0.1046], [1.08, 0.127]], "one_layer_as_it_lies_in_the_joint": {"method": "HSE06 without spin–orbit coupling", "band_gap_eV": 4.69}, "bilayer": {"method": "HSE06 without spin–orbit coupling", "band_gap_eV": 4.66}}, "structure_before_relaxing": {"lattice_angstrom": [[4.8327, 0.0, 0.0], [-0.2338, 5.7465, 0.0], [0.0, 0.0, 25.92]], "symbols": ["Co", "Se", "O", "O", "O", "O", "O", "O", "Co", "Se", "H", "H", "O", "O", "H", "H", "Co", "Se", "O", "O", "O", "O", "O", "O", "Co", "H", "H", "Se", "O", "O", "H", "H"], "positions_angstrom": [[0.814, 2.191, 9.396], [3.603, 2.225, 11.55], [4.249, 3.564, 10.609], [1.746, 3.87, 8.666], [4.279, 0.997, 10.478], [4.268, 2.209, 7.706], [1.95, 0.691, 8.534], [1.937, 2.15, 11.197], [3.114, 5.064, 9.747], [1.069, 5.099, 7.593], [3.948, 3.142, 7.648], [3.474, 1.658, 7.92], [4.237, 5.023, 7.947], [1.735, 5.082, 11.437], [0.941, 4.531, 11.223], [1.649, 0.269, 11.496], [1.485, 0.682, 16.173], [3.53, 0.648, 18.327], [2.853, 1.876, 17.254], [2.864, 0.664, 14.483], [0.35, 2.183, 15.311], [0.362, 0.724, 17.973], [0.32, 4.75, 15.442], [2.649, 5.056, 17.386], [3.785, 3.556, 16.524], [3.658, 1.215, 14.697], [2.95, 5.478, 14.424], [0.996, 3.521, 14.37], [0.331, 3.537, 18.214], [2.662, 3.597, 14.723], [1.125, 4.088, 18.0], [0.65, 2.605, 18.272]], "layer": [0, 0, 0, 0, 0, 0, 0, 0, 0, 0, 0, 0, 0, 0, 0, 0, 1, 1, 1, 1, 1, 1, 1, 1, 1, 1, 1, 1, 1, 1, 1, 1]}, "structure": {"lattice_angstrom": [[4.6743, 0.0429, 0.0], [-0.175, 5.6454, 0.0], [0.0, 0.0, 25.92]], "symbols": ["Co", "Se", "O", "O", "O", "O", "O", "O", "Co", "Se", "H", "H", "O", "O", "H", "H", "Co", "Se", "O", "O", "O", "O", "O", "O", "Co", "H", "H", "Se", "O", "O", "H", "H"], "positions_angstrom": [[0.817, 2.146, 9.54], [3.516, 2.186, 11.692], [4.128, 3.474, 10.694], [1.745, 3.758, 8.776], [4.166, 0.958, 10.645], [4.146, 2.185, 7.883], [1.881, 0.625, 8.723], [1.88, 2.13, 11.335], [3.062, 4.995, 9.889], [1.079, 4.987, 7.74], [3.688, 3.043, 7.905], [3.448, 1.517, 8.025], [4.125, 4.982, 8.109], [1.699, 4.983, 11.537], [0.951, 4.389, 11.324], [1.496, 0.236, 11.573], [1.438, 0.694, 16.031], [3.42, 0.702, 18.18], [2.755, 1.93, 17.144], [2.801, 0.706, 14.383], [0.372, 2.214, 15.226], [0.374, 0.706, 17.811], [0.333, 4.73, 15.275], [2.619, 5.064, 17.197], [3.682, 3.543, 16.38], [3.549, 1.3, 14.596], [3.003, 5.453, 14.347], [0.983, 3.502, 14.228], [0.354, 3.503, 18.037], [2.619, 3.558, 14.585], [1.051, 4.171, 17.895], [0.811, 2.645, 18.015]], "layer": [0, 0, 0, 0, 0, 0, 0, 0, 0, 0, 0, 0, 0, 0, 0, 0, 1, 1, 1, 1, 1, 1, 1, 1, 1, 1, 1, 1, 1, 1, 1, 1]}, "notes_on_the_results": {"warnings": ["The band gaps are those of this static order of the spins, and the bilayer's can depend strongly on the order between its layers. r²SCAN and HSE06 can give ordered moments, and with them a gap, to a crystal that is really a metal."]}, "run_times": ["r²SCAN+rVV10 single points, 2 runs (16 atoms): 20 to 91 s each on 16 vCPUs (AMD EPYC).", "r²SCAN+rVV10 relaxation of the lattice in the DFT code, 2 runs (32 atoms): 2,649 to 2,883 s each on 16 vCPUs (AMD EPYC).", "r²SCAN+rVV10 relaxation, 3 runs (16 to 32 atoms): 191 to 2,218 s each on 16 vCPUs (AMD EPYC, Intel Xeon).", "r²SCAN+rVV10 single points, 125 runs (32 atoms): 98 to 699 s each on 16 vCPUs (AMD EPYC, Intel Xeon).", "r²SCAN+rVV10 and HSE06 band edges (16 atoms): 459 s on 32 vCPUs (Intel Xeon).", "r²SCAN+rVV10 and HSE06 band edges (32 atoms): 639 s on 60 vCPUs (Intel Xeon)."]}